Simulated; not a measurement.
{"formula": "Al2AsP", "space_group": "I-42d", "property": "shifts of the vibrations at Γ with pressure", "method": {"name": "harmonic modes at Γ, from force constants by perturbation theory in r²SCAN, in cells with 2% less and more volume, with the shape and atoms relaxed", "program": "The DFT code, with our own scripts for the modes and their slopes", "known_error": "In our tests on 14 insulators without moments, half of 62 measured slopes, all under 10 cm⁻¹ per GPa, were met within 0.4, and nine in ten within 1.1."}, "notes": ["A Grüneisen parameter is −d ln ν/d ln V, and a slope is that times the frequency over the bulk modulus, both at zero pressure and 0 K.", "In our tests, two codes' Grüneisen parameters differed by up to 0.15 for lines above 170 cm⁻¹, and mostly by up to 0.4 for those from 90 to 150, and none under 90 was compared. For a line near 90 cm⁻¹ that pressure softens fast, they were −5.9 and −4.4.", "Polar modes are taken at their transverse frequencies.", "The remaining notes are on the crystal's structure and ground state.", "The gap in r²SCAN is typically 20 to 30% too narrow, by our tests."], "structure": {"cell": {"a": 5.578, "c": 11.148}, "sites": [["Al", "8d", 0.2611, 0.25, 0.125], ["As", "4a", 0, 0, 0], ["P", "4b", 0, 0, 0.5]], "relaxed_in": "r²SCAN", "starting_structure": "a calculated one from the Alexandria database"}, "values": {"highest_mode_slope_cm-1_per_GPa": 7.2, "highest_mode_gruneisen_parameter": 1.41, "least_gruneisen_parameter_of_modes_from_50_cm-1": -1.1, "modes": [{"frequency_cm-1": 121, "symmetry": "E", "allowed_in": "Raman and infrared", "gruneisen_parameter": -1.1, "slope_cm-1_per_GPa": -1.6, "kinetic_energy_and_motion": "As 62%, Al 31%"}, {"frequency_cm-1": 160, "symmetry": "B1", "allowed_in": "Raman", "gruneisen_parameter": -0.2, "slope_cm-1_per_GPa": -0.4, "kinetic_energy_and_motion": "As 70%, Al 22%"}, {"frequency_cm-1": 167, "symmetry": "E", "allowed_in": "Raman and infrared", "gruneisen_parameter": -0.5, "slope_cm-1_per_GPa": -1.0, "kinetic_energy_and_motion": "Al 53%, P 33%"}, {"frequency_cm-1": 174, "symmetry": "B2", "allowed_in": "Raman and infrared", "gruneisen_parameter": -0.36, "slope_cm-1_per_GPa": -0.8, "kinetic_energy_and_motion": "Al 37%, P 32%, As 31%"}, {"frequency_cm-1": 256, "symmetry": "E", "allowed_in": "Raman and infrared", "gruneisen_parameter": 1.15, "slope_cm-1_per_GPa": 3.5, "kinetic_energy_and_motion": "As 43%, P 40%, Al 18%"}, {"frequency_cm-1": 288, "symmetry": "B1", "allowed_in": "Raman", "gruneisen_parameter": 0.95, "slope_cm-1_per_GPa": 3.3, "kinetic_energy_and_motion": "P 39%, Al 33%, As 29%; stretches Al–As"}, {"frequency_cm-1": 340, "symmetry": "E", "allowed_in": "Raman and infrared", "gruneisen_parameter": 1.56, "slope_cm-1_per_GPa": 6.4, "kinetic_energy_and_motion": "Al 69%, As 29%; stretches Al–As"}, {"frequency_cm-1": 350, "symmetry": "A1", "allowed_in": "Raman", "gruneisen_parameter": 1.09, "slope_cm-1_per_GPa": 4.6, "kinetic_energy_and_motion": "Al 100%; stretches Al–As and Al–P"}, {"frequency_cm-1": 350, "symmetry": "A2", "allowed_in": "neither Raman nor infrared", "gruneisen_parameter": 1.07, "slope_cm-1_per_GPa": 4.5, "kinetic_energy_and_motion": "Al 100%; stretches Al–As"}, {"frequency_cm-1": 351, "symmetry": "B2", "allowed_in": "Raman and infrared", "gruneisen_parameter": 1.41, "slope_cm-1_per_GPa": 6.0, "kinetic_energy_and_motion": "Al 78%, As 21%; stretches Al–As"}, {"frequency_cm-1": 392, "symmetry": "B1", "allowed_in": "Raman", "gruneisen_parameter": 1.61, "slope_cm-1_per_GPa": 7.6, "kinetic_energy_and_motion": "P 53%, Al 45%; stretches Al–P"}, {"frequency_cm-1": 393, "symmetry": "E", "allowed_in": "Raman and infrared", "gruneisen_parameter": 1.51, "slope_cm-1_per_GPa": 7.2, "kinetic_energy_and_motion": "Al 48%, P 47%; stretches Al–P"}, {"frequency_cm-1": 406, "symmetry": "A2", "allowed_in": "neither Raman nor infrared", "gruneisen_parameter": 0.95, "slope_cm-1_per_GPa": 4.6, "kinetic_energy_and_motion": "Al 100%"}, {"frequency_cm-1": 426, "symmetry": "E", "allowed_in": "Raman and infrared", "gruneisen_parameter": 1.38, "slope_cm-1_per_GPa": 7.1, "kinetic_energy_and_motion": "P 52%, Al 48%; stretches Al–P"}, {"frequency_cm-1": 426, "symmetry": "B2", "allowed_in": "Raman and infrared", "gruneisen_parameter": 1.41, "slope_cm-1_per_GPa": 7.2, "kinetic_energy_and_motion": "Al 52%, P 48%; stretches Al–P"}], "bulk_modulus_GPa": 83, "percent_change_of_axes_for_1_percent_of_volume": {"a": 0.34, "c": 0.33}}, "ground_state": {"method": "r²SCAN", "program": "dft", "energy_above_hull_meV_per_atom": 3, "magnetic_order": "none"}, "notes_on_the_results": {"notes": ["A separate calculation of its harmonic spectrum, by frozen waves, found no imaginary mode at its own wavevectors."]}, "run_times": {"this_property": ["r²SCAN relaxation in a fixed cell, 5 runs (8 atoms, 245 k-points, 1 step): 10 to 14 s each on 4 vCPUs (AMD EPYC), summing to 63 s.", "r²SCAN DFPT Γ-point phonons with their ground state, 3 runs (8 atoms, 5×5×5 k-mesh): 13 to 15 s each on 16 vCPUs (AMD EPYC), summing to 42 s.", "Together these used 15 vCPU-minutes."]}}